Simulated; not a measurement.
{"material": "amorphous Al₀.₇La₀.₃O₁.₅ on GaN", "family": "amorphous insulators on GaN and silicon carbide", "design": {"channel": "GaN", "host": "Al", "guest": "La", "share": 0.3, "nitrogen": 0}, "what": "one periodic stack of amorphous Al₀.₇La₀.₃O₁.₅ and GaN(0001), with two interfaces", "formula": "Al32Ga120La14H18N120O78", "method": "Quenched from the melt with the learned potential PET-MAD, and partly relaxed in r²SCAN with the channel's inner planes held. The barriers use this stack's line-up, HSE06 edges for the channel, and dielectric-dependent PBE0 edges for the vibrating glass. The channel is two mirrored halves, whose backs are capped with hydrogen and face each other across a gap.", "check_against_measurements": {"summary": "Barriers for holes were compared with 18 photoemission values from three groups, mostly of simple oxides on GaN. A change of insulator within one group's values was 0.63 eV off, against 1.03 eV for predicting no change, but among the metal oxides alone it was hardly better than predicting no change. Barriers for electrons failed the same check (1.6 eV off, no better than no change), and oxynitrides, the interface's own dipole and the other properties are unchecked.", "properties": {"barrier for holes": {"bar": "missed, with an error in a change of 0.63 eV, where 0.5 was allowed and predicting no change gives 1.03", "least_change_taken_as_resolved": "0.65 eV"}}, "failed": {"barrier for electrons": "an error in a change of 1.63 eV, against a bar of 0.50 and 1.60 for predicting no change"}}, "known_limit": "Against 12 measured cases on GaN and SiC, ten of this method's conduction edges were within about 0.8 eV, as often high as low. MgO's was about 3 eV too low, and that of an oxide of Al and Ti 1.5 eV too high. So a change in the barrier for electrons between insulators was no better than predicting none.", "caveats": ["By our own rule, a cell is partly crystallised if its cations' strongest Bragg peak is over half a perfect crystal's. Glassy ones have 0.15 to 0.4 of it, and some lie between.", "The hybrid's gaps of these glasses can miss those of real films by about 2 eV either way. Silica's is 9.9 eV against a measured 8.9 (Afanas'ev and Stesmans, 2000), and MgO's barriers on GaN are 2.3 eV for holes and 0.1 for electrons, against a measured 1.2 and 2.8 (Supardan and colleagues, 2019)."], "against_photoemission": "This very pair wasn't compared. In the check's Al₂O₃ on GaN, the insulator's conduction edge over the channel's valence edge is 0.13 eV above the median of 3 series of measurements (whose values span 0.8 eV), and the barrier for holes is within 0.1 eV of the median of 2 series of measurements (whose values span 0.8 eV). This design may miss by another amount.", "quench_ps": 13.8, "partly_crystallised": false, "strongest_bragg_peak_of_the_cations": 0.173, "barriers_ev": {"electrons": 3.096, "holes": 0.234}, "r2scan_gap_at_one_k_point_ev": 1.685, "largest_force_left_ev_angstrom": 0.077, "structure_from_learned_potential": {"lattice_angstrom": [[9.567, 5.524, 0.0], [-9.567, 5.524, 0.0], [0.0, 0.0, 46.405]], "sites_fractional": [["Ga", 0.0037, 0.5041, 0.6024], ["Ga", 0.1716, 0.8397, 0.6022], ["Ga", 0.0021, 0.0032, 0.6014], ["Ga", 0.1704, 0.3348, 0.6043], ["Ga", 0.339, 0.6723, 0.6025], ["Ga", 0.3424, 0.1732, 0.6038], ["Ga", 0.5008, 0.5007, 0.6055], ["Ga", 0.6656, 0.8349, 0.6073], ["Ga", 0.5096, 0.0106, 0.6052], ["Ga", 0.6752, 0.3436, 0.6042], ["Ga", 0.8401, 0.6749, 0.6049], ["Ga", 0.8381, 0.1693, 0.6026], ["N", 0.1719, 0.6717, 0.5902], ["N", 0.3399, 0.006, 0.591], ["N", 0.173, 0.1701, 0.5902], ["N", 0.3355, 0.5025, 0.5908], ["N", 0.5042, 0.8411, 0.591], ["N", 0.5062, 0.3401, 0.5904], ["N", 0.6689, 0.6686, 0.5928], ["N", 0.831, 0.9967, 0.5903], ["N", 0.6748, 0.1762, 0.5902], ["N", 0.8408, 0.51, 0.5899], ["N", 0.0039, 0.8373, 0.5897], ["N", 0.0068, 0.3386, 0.5905], ["Ga", 0.1674, 0.667, 0.548], ["Ga", 0.3349, 0.0012, 0.5485], ["Ga", 0.168, 0.1674, 0.5481], ["Ga", 0.3336, 0.4999, 0.5485], ["Ga", 0.5015, 0.8352, 0.5488], ["Ga", 0.5012, 0.3348, 0.5484], ["Ga", 0.6669, 0.6671, 0.5495], ["Ga", 0.8318, 0.9986, 0.5483], ["Ga", 0.6675, 0.168, 0.5484], ["Ga", 0.8338, 0.5013, 0.5482], ["Ga", 0.9998, 0.833, 0.5478], ["Ga", 0.001, 0.3339, 0.5482], ["N", 0.0, 0.5, 0.5349], ["N", 0.1667, 0.8333, 0.5349], ["N", 0.0, 0.0, 0.5349], ["N", 0.1667, 0.3333, 0.5349], ["N", 0.3333, 0.6667, 0.5349], ["N", 0.3333, 0.1667, 0.5349], ["N", 0.5, 0.5, 0.5349], ["N", 0.6667, 0.8333, 0.5349], ["N", 0.5, 0.0, 0.5349], ["N", 0.6667, 0.3333, 0.5349], ["N", 0.8333, 0.6667, 0.5349], ["N", 0.8333, 0.1667, 0.5349], ["Ga", 0.0, 0.5, 0.4927], ["Ga", 0.1667, 0.8333, 0.4927], ["Ga", 0.0, 0.0, 0.4927], ["Ga", 0.1667, 0.3333, 0.4927], ["Ga", 0.3333, 0.6667, 0.4927], ["Ga", 0.3333, 0.1667, 0.4927], ["Ga", 0.5, 0.5, 0.4927], ["Ga", 0.6667, 0.8333, 0.4927], ["Ga", 0.5, 0.0, 0.4927], ["Ga", 0.6667, 0.3333, 0.4927], ["Ga", 0.8333, 0.6667, 0.4927], ["Ga", 0.8333, 0.1667, 0.4927], ["N", 0.1667, 0.6667, 0.4789], ["N", 0.3333, 1.0, 0.4789], ["N", 0.1667, 0.1667, 0.4789], ["N", 0.3333, 0.5, 0.4789], ["N", 0.5, 0.8333, 0.4789], ["N", 0.5, 0.3333, 0.4789], ["N", 0.6667, 0.6667, 0.4789], ["N", 0.8333, 1.0, 0.4789], ["N", 0.6667, 0.1667, 0.4789], ["N", 0.8333, 0.5, 0.4789], ["N", 0.0, 0.8333, 0.4789], ["N", 1.0, 0.3333, 0.4789], ["Ga", 0.1667, 0.6667, 0.4367], ["Ga", 0.3333, 1.0, 0.4367], ["Ga", 0.1667, 0.1667, 0.4367], ["Ga", 0.3333, 0.5, 0.4367], ["Ga", 0.5, 0.8333, 0.4367], ["Ga", 0.5, 0.3333, 0.4367], ["Ga", 0.6667, 0.6667, 0.4367], ["Ga", 0.8333, 1.0, 0.4367], ["Ga", 0.6667, 0.1667, 0.4367], ["Ga", 0.8333, 0.5, 0.4367], ["Ga", 0.0, 0.8333, 0.4367], ["Ga", 1.0, 0.3333, 0.4367], ["N", 0.0, 0.5, 0.4229], ["N", 0.1667, 0.8333, 0.4229], ["N", 0.0, 0.0, 0.4229], ["N", 0.1667, 0.3333, 0.4229], ["N", 0.3333, 0.6667, 0.4229], ["N", 0.3333, 0.1667, 0.4229], ["N", 0.5, 0.5, 0.4229], ["N", 0.6667, 0.8333, 0.4229], ["N", 0.5, 0.0, 0.4229], ["N", 0.6667, 0.3333, 0.4229], ["N", 0.8333, 0.6667, 0.4229], ["N", 0.8333, 0.1667, 0.4229], ["Ga", 0.0, 0.5, 0.3808], ["Ga", 0.1667, 0.8333, 0.3808], ["Ga", 0.0, 0.0, 0.3808], ["Ga", 0.1667, 0.3333, 0.3808], ["Ga", 0.3333, 0.6667, 0.3808], ["Ga", 0.3333, 0.1667, 0.3808], ["Ga", 0.5, 0.5, 0.3808], ["Ga", 0.6667, 0.8333, 0.3808], ["Ga", 0.5, 0.0, 0.3808], ["Ga", 0.6667, 0.3333, 0.3808], ["Ga", 0.8333, 0.6667, 0.3808], ["Ga", 0.8333, 0.1667, 0.3808], ["N", 0.1667, 0.6667, 0.367], ["N", 0.3333, 1.0, 0.367], ["N", 0.1667, 0.1667, 0.367], ["N", 0.3333, 0.5, 0.367], ["N", 0.5, 0.8333, 0.367], ["N", 0.5, 0.3333, 0.367], ["N", 0.6667, 0.6667, 0.367], ["N", 0.8333, 1.0, 0.367], ["N", 0.6667, 0.1667, 0.367], ["N", 0.8333, 0.5, 0.367], ["N", 0.0, 0.8333, 0.367], ["N", 1.0, 0.3333, 0.367], ["H", 0.3333, 1.0, 0.345], ["H", 0.1667, 0.1667, 0.345], ["H", 0.3333, 0.5, 0.345], ["H", 0.5, 0.8333, 0.345], ["H", 0.6667, 0.6667, 0.345], ["H", 0.6667, 0.1667, 0.345], ["H", 0.8333, 0.5, 0.345], ["H", 0.0, 0.8333, 0.345], ["H", 1.0, 0.3333, 0.345], ["Ga", 0.0006, 0.5011, 0.0013], ["Ga", 0.1715, 0.8355, 0.0017], ["Ga", 0.0041, 0.9993, 0.998], ["Ga", 0.1629, 0.3276, 0.0025], ["Ga", 0.3295, 0.6637, 0.003], ["Ga", 0.3249, 0.1617, 0.0022], ["Ga", 0.4927, 0.4943, 0.0039], ["Ga", 0.6615, 0.8209, 0.0], ["Ga", 0.497, 0.0034, 0.9981], ["Ga", 0.6689, 0.3323, 0.0011], ["Ga", 0.8319, 0.6623, 0.0001], ["Ga", 0.8284, 0.1579, 0.9986], ["N", 0.1646, 0.6653, 0.0155], ["N", 0.3357, 0.9998, 0.0156], ["N", 0.159, 0.162, 0.016], ["N", 0.3287, 0.4976, 0.0163], ["N", 0.5002, 0.8345, 0.0115], ["N", 0.4985, 0.3285, 0.0134], ["N", 0.6653, 0.6606, 0.0146], ["N", 0.8293, 0.9912, 0.0127], ["N", 0.6659, 0.1634, 0.0132], ["N", 0.833, 0.4988, 0.0146], ["N", 0.9992, 0.8301, 0.0123], ["N", 0.993, 0.3287, 0.0126], ["Ga", 0.1661, 0.6666, 0.057], ["Ga", 0.3342, 0.9999, 0.0567], ["Ga", 0.1652, 0.1655, 0.057], ["Ga", 0.3324, 0.4995, 0.0575], ["Ga", 0.5008, 0.8348, 0.0555], ["Ga", 0.4998, 0.3319, 0.0563], ["Ga", 0.6674, 0.6668, 0.0567], ["Ga", 0.8336, 0.9992, 0.0552], ["Ga", 0.6666, 0.1656, 0.0556], ["Ga", 0.8335, 0.5001, 0.0565], ["Ga", 0.0001, 0.8337, 0.0555], ["Ga", 0.9986, 0.3324, 0.0557], ["N", 0.0, 0.5, 0.0698], ["N", 0.1667, 0.8333, 0.0698], ["N", 0.0, 0.0, 0.0698], ["N", 0.1667, 0.3333, 0.0698], ["N", 0.3333, 0.6667, 0.0698], ["N", 0.3333, 0.1667, 0.0698], ["N", 0.5, 0.5, 0.0698], ["N", 0.6667, 0.8333, 0.0698], ["N", 0.5, 0.0, 0.0698], ["N", 0.6667, 0.3333, 0.0698], ["N", 0.8333, 0.6667, 0.0698], ["N", 0.8333, 0.1667, 0.0698], ["Ga", 0.0, 0.5, 0.1119], ["Ga", 0.1667, 0.8333, 0.1119], ["Ga", 0.0, 0.0, 0.1119], ["Ga", 0.1667, 0.3333, 0.1119], ["Ga", 0.3333, 0.6667, 0.1119], ["Ga", 0.3333, 0.1667, 0.1119], ["Ga", 0.5, 0.5, 0.1119], ["Ga", 0.6667, 0.8333, 0.1119], ["Ga", 0.5, 0.0, 0.1119], ["Ga", 0.6667, 0.3333, 0.1119], ["Ga", 0.8333, 0.6667, 0.1119], ["Ga", 0.8333, 0.1667, 0.1119], ["N", 0.1667, 0.6667, 0.1257], ["N", 0.3333, 1.0, 0.1257], ["N", 0.1667, 0.1667, 0.1257], ["N", 0.3333, 0.5, 0.1257], ["N", 0.5, 0.8333, 0.1257], ["N", 0.5, 0.3333, 0.1257], ["N", 0.6667, 0.6667, 0.1257], ["N", 0.8333, 1.0, 0.1257], ["N", 0.6667, 0.1667, 0.1257], ["N", 0.8333, 0.5, 0.1257], ["N", 0.0, 0.8333, 0.1257], ["N", 1.0, 0.3333, 0.1257], ["Ga", 0.1667, 0.6667, 0.1679], ["Ga", 0.3333, 1.0, 0.1679], ["Ga", 0.1667, 0.1667, 0.1679], ["Ga", 0.3333, 0.5, 0.1679], ["Ga", 0.5, 0.8333, 0.1679], ["Ga", 0.5, 0.3333, 0.1679], ["Ga", 0.6667, 0.6667, 0.1679], ["Ga", 0.8333, 1.0, 0.1679], ["Ga", 0.6667, 0.1667, 0.1679], ["Ga", 0.8333, 0.5, 0.1679], ["Ga", 0.0, 0.8333, 0.1679], ["Ga", 1.0, 0.3333, 0.1679], ["N", 0.0, 0.5, 0.1817], ["N", 0.1667, 0.8333, 0.1817], ["N", 0.0, 0.0, 0.1817], ["N", 0.1667, 0.3333, 0.1817], ["N", 0.3333, 0.6667, 0.1817], ["N", 0.3333, 0.1667, 0.1817], ["N", 0.5, 0.5, 0.1817], ["N", 0.6667, 0.8333, 0.1817], ["N", 0.5, 0.0, 0.1817], ["N", 0.6667, 0.3333, 0.1817], ["N", 0.8333, 0.6667, 0.1817], ["N", 0.8333, 0.1667, 0.1817], ["Ga", 0.0, 0.5, 0.2239], ["Ga", 0.1667, 0.8333, 0.2239], ["Ga", 0.0, 0.0, 0.2239], ["Ga", 0.1667, 0.3333, 0.2239], ["Ga", 0.3333, 0.6667, 0.2239], ["Ga", 0.3333, 0.1667, 0.2239], ["Ga", 0.5, 0.5, 0.2239], ["Ga", 0.6667, 0.8333, 0.2239], ["Ga", 0.5, 0.0, 0.2239], ["Ga", 0.6667, 0.3333, 0.2239], ["Ga", 0.8333, 0.6667, 0.2239], ["Ga", 0.8333, 0.1667, 0.2239], ["N", 0.1667, 0.6667, 0.2377], ["N", 0.3333, 1.0, 0.2377], ["N", 0.1667, 0.1667, 0.2377], ["N", 0.3333, 0.5, 0.2377], ["N", 0.5, 0.8333, 0.2377], ["N", 0.5, 0.3333, 0.2377], ["N", 0.6667, 0.6667, 0.2377], ["N", 0.8333, 1.0, 0.2377], ["N", 0.6667, 0.1667, 0.2377], ["N", 0.8333, 0.5, 0.2377], ["N", 0.0, 0.8333, 0.2377], ["N", 1.0, 0.3333, 0.2377], ["H", 0.3333, 1.0, 0.2596], ["H", 0.1667, 0.1667, 0.2596], ["H", 0.3333, 0.5, 0.2596], ["H", 0.5, 0.8333, 0.2596], ["H", 0.6667, 0.6667, 0.2596], ["H", 0.6667, 0.1667, 0.2596], ["H", 0.8333, 0.5, 0.2596], ["H", 0.0, 0.8333, 0.2596], ["H", 1.0, 0.3333, 0.2596], ["La", 0.3318, 0.8263, 0.8409], ["La", 0.0527, 0.8108, 0.8835], ["O", 0.5624, 0.7042, 0.7528], ["O", 0.6237, 0.2342, 0.691], ["Al", 0.858, 0.9617, 0.8788], ["Al", 0.8617, 0.7951, 0.8021], ["O", 0.9669, 0.9119, 0.7759], ["O", 0.4767, 0.6293, 0.6967], ["O", 0.7191, 0.2193, 0.9125], ["O", 0.1698, 0.2936, 0.6448], ["O", 0.4547, 0.2179, 0.9265], ["Al", 0.6549, 0.8906, 0.8314], ["O", 0.6082, 0.467, 0.7251], ["Al", 0.4699, 0.7694, 0.7722], ["Al", 0.4217, 0.5815, 0.8257], ["O", 0.0584, 0.6679, 0.7422], ["O", 0.5415, 0.0587, 0.6434], ["O", 0.2075, 0.9757, 0.9146], ["La", 0.9447, 0.5681, 0.819], ["O", 0.7182, 0.7785, 0.8209], ["Al", 0.9251, 0.3456, 0.7533], ["O", 0.1897, 0.2616, 0.7609], ["O", 0.0102, 0.5335, 0.6428], ["O", 0.2182, 0.8382, 0.9633], ["O", 0.8055, 0.6278, 0.787], ["Al", 0.1755, 0.6784, 0.6544], ["O", 0.9742, 0.9884, 0.9586], ["Al", 0.1794, 0.6787, 0.9473], ["Al", 0.2488, 0.2915, 0.7967], ["Al", 0.4824, 0.3313, 0.897], ["Al", 0.312, 0.0121, 0.9449], ["O", 0.1691, 0.6754, 0.691], ["O", 0.7894, 0.3724, 0.7431], ["O", 0.3077, 0.49, 0.9139], ["O", 0.7, 0.3899, 0.6423], ["O", 0.8016, 0.1071, 0.9594], ["O", 0.0087, 0.5463, 0.9615], ["Al", 0.008, 0.1483, 0.6577], ["Al", 0.4743, 0.658, 0.6599], ["Al", 0.3171, 0.4922, 0.9505], ["O", 0.2493, 0.0237, 0.74], ["O", 0.8129, 0.0252, 0.8497], ["O", 0.545, 0.5667, 0.8487], ["Al", 0.1858, 0.1316, 0.8557], ["La", 0.216, 0.983, 0.7906], ["Al", 0.7742, 0.4012, 0.8777], ["O", 0.7658, 0.5246, 0.8521], ["O", 0.7005, 0.2463, 0.7999], ["O", 0.4798, 0.5163, 0.9646], ["O", 0.0404, 0.0416, 0.8805], ["La", 0.9851, 0.0755, 0.7383], ["O", 0.1802, 0.7455, 0.797], ["O", 0.5554, 0.8968, 0.7075], ["O", 0.6903, 0.002, 0.8024], ["La", 0.3351, 0.8665, 0.7224], ["La", 0.552, 0.2958, 0.8247], ["O", 0.3244, 0.6667, 0.6435], ["O", 0.2133, 0.9919, 0.846], ["Al", 0.6055, 0.7746, 0.7175], ["O", 0.7936, 0.6174, 0.9595], ["O", 0.2992, 0.6338, 0.9633], ["O", 0.3067, 0.6587, 0.7546], ["O", 0.5805, 0.5117, 0.9127], ["La", 0.8954, 0.2058, 0.8162], ["La", 0.1101, 0.482, 0.8845], ["O", 0.0118, 0.2734, 0.9126], ["Al", 0.4884, 0.1554, 0.6647], ["La", 0.4974, 0.6649, 0.8892], ["Al", 0.6948, 0.3769, 0.7144], ["Al", 0.5844, 0.066, 0.7906], ["O", 0.2591, 0.1072, 0.9665], ["O", 0.8794, 0.6956, 0.6463], ["O", 0.3658, 0.4703, 0.7965], ["O", 0.2905, 0.2532, 0.6958], ["O", 0.8684, 0.5092, 0.9075], ["O", 0.5895, 0.2983, 0.8746], ["Al", 0.1462, 0.6219, 0.7691], ["La", 0.8272, 0.6744, 0.7396], ["O", 0.7853, 0.8395, 0.7178], ["La", 0.7118, 0.0712, 0.68], ["O", 0.9342, 0.7758, 0.8345], ["O", 0.0115, 0.9993, 0.6416], ["O", 0.8627, 0.5202, 0.6948], ["O", 0.8865, 0.1785, 0.7634], ["Al", 0.3303, 0.3218, 0.6606], ["O", 0.3841, 0.2105, 0.6437], ["O", 0.1891, 0.3338, 0.964], ["O", 0.3597, 0.0326, 0.6874], ["O", 0.7794, 0.7769, 0.8811], ["O", 0.7093, 0.3433, 0.9613], ["O", 0.487, 0.046, 0.9585], ["O", 0.4463, 0.0383, 0.8138], ["O", 0.4517, 0.4929, 0.6457], ["Al", 0.5963, 0.202, 0.9379], ["O", 0.3571, 0.2189, 0.7989], ["O", 0.0225, 0.4552, 0.7836], ["O", 0.1352, 0.2094, 0.8266], ["O", 0.5415, 0.8537, 0.8614], ["O", 0.1862, 0.6868, 0.9109], ["O", 0.1603, 0.8266, 0.6426], ["Al", 0.8461, 0.4992, 0.9442], ["O", 0.8714, 0.1599, 0.6405], ["Al", 0.6387, 0.6049, 0.9454], ["Al", 0.0292, 0.8637, 0.6588], ["Al", 0.8399, 0.1722, 0.9213], ["La", 0.1625, 0.1732, 0.9244], ["O", 0.1052, 0.67, 0.856], ["Al", 0.0287, 0.5551, 0.7122], ["La", 0.3864, 0.4586, 0.7382], ["O", 0.3098, 0.5801, 0.8535], ["O", 0.4871, 0.9372, 0.7638], ["O", 0.0454, 0.4181, 0.7247], ["O", 0.8877, 0.3671, 0.8553], ["O", 0.6746, 0.7853, 0.9572], ["O", 0.9436, 0.129, 0.692], ["Al", 0.243, 0.0736, 0.7042], ["Al", 0.8518, 0.5254, 0.6568], ["O", 0.6218, 0.8075, 0.646], ["Al", 0.7393, 0.6707, 0.8493], ["Al", 0.8106, 0.9539, 0.9479], ["O", 0.3171, 0.2619, 0.8793], ["O", 0.0769, 0.9364, 0.6927], ["O", 0.4681, 0.7478, 0.8097], ["O", 0.8005, 0.9966, 0.9121]]}, "structure_after_r2scan": {"lattice_angstrom": [[9.567, 5.524, 0.0], [-9.567, 5.524, 0.0], [0.0, 0.0, 46.405]], "sites_fractional": [["Ga", 0.002, 0.5028, 0.6028], ["Ga", 0.1702, 0.839, 0.6023], ["Ga", 0.0008, 0.0024, 0.6019], ["Ga", 0.1685, 0.3337, 0.6048], ["Ga", 0.3391, 0.6717, 0.6028], ["Ga", 0.3394, 0.1712, 0.603], ["Ga", 0.5, 0.4991, 0.6062], ["Ga", 0.6643, 0.8318, 0.6069], ["Ga", 0.5095, 0.0096, 0.6058], ["Ga", 0.6746, 0.343, 0.6041], ["Ga", 0.8382, 0.6723, 0.6052], ["Ga", 0.8346, 0.1675, 0.6041], ["N", 0.1711, 0.6707, 0.5903], ["N", 0.3389, 0.0044, 0.5909], ["N", 0.1707, 0.1693, 0.59], ["N", 0.3347, 0.5012, 0.5909], ["N", 0.5034, 0.8405, 0.5908], ["N", 0.5047, 0.3388, 0.5903], ["N", 0.6679, 0.6651, 0.5922], ["N", 0.8303, 0.9969, 0.5906], ["N", 0.6738, 0.1754, 0.5902], ["N", 0.8414, 0.5099, 0.5894], ["N", 0.0023, 0.8366, 0.5898], ["N", 0.0045, 0.3365, 0.591], ["Ga", 0.1672, 0.6669, 0.5483], ["Ga", 0.335, 0.0009, 0.5487], ["Ga", 0.1675, 0.1673, 0.5483], ["Ga", 0.3336, 0.4997, 0.5488], ["Ga", 0.5013, 0.8353, 0.549], ["Ga", 0.5012, 0.335, 0.5487], ["Ga", 0.6667, 0.6663, 0.5496], ["Ga", 0.8316, 0.9988, 0.5488], ["Ga", 0.6676, 0.1679, 0.5488], ["Ga", 0.834, 0.5015, 0.5482], ["Ga", 0.9995, 0.8329, 0.5481], ["Ga", 0.0006, 0.3335, 0.5488], ["N", 0.0, 0.5, 0.5349], ["N", 0.1667, 0.8333, 0.5349], ["N", 0.0, 0.0, 0.5349], ["N", 0.1667, 0.3333, 0.5349], ["N", 0.3333, 0.6667, 0.5349], ["N", 0.3333, 0.1667, 0.5349], ["N", 0.5, 0.5, 0.5349], ["N", 0.6667, 0.8333, 0.5349], ["N", 0.5, 0.0, 0.5349], ["N", 0.6667, 0.3333, 0.5349], ["N", 0.8333, 0.6667, 0.5349], ["N", 0.8333, 0.1667, 0.5349], ["Ga", 0.0, 0.5, 0.4927], ["Ga", 0.1667, 0.8333, 0.4927], ["Ga", 0.0, 0.0, 0.4927], ["Ga", 0.1667, 0.3333, 0.4927], ["Ga", 0.3333, 0.6667, 0.4927], ["Ga", 0.3333, 0.1667, 0.4927], ["Ga", 0.5, 0.5, 0.4927], ["Ga", 0.6667, 0.8333, 0.4927], ["Ga", 0.5, 0.0, 0.4927], ["Ga", 0.6667, 0.3333, 0.4927], ["Ga", 0.8333, 0.6667, 0.4927], ["Ga", 0.8333, 0.1667, 0.4927], ["N", 0.1667, 0.6667, 0.4789], ["N", 0.3333, 1.0, 0.4789], ["N", 0.1667, 0.1667, 0.4789], ["N", 0.3333, 0.5, 0.4789], ["N", 0.5, 0.8333, 0.4789], ["N", 0.5, 0.3333, 0.4789], ["N", 0.6667, 0.6667, 0.4789], ["N", 0.8333, 1.0, 0.4789], ["N", 0.6667, 0.1667, 0.4789], ["N", 0.8333, 0.5, 0.4789], ["N", 0.0, 0.8333, 0.4789], ["N", 1.0, 0.3333, 0.4789], ["Ga", 0.1667, 0.6667, 0.4367], ["Ga", 0.3333, 1.0, 0.4367], ["Ga", 0.1667, 0.1667, 0.4367], ["Ga", 0.3333, 0.5, 0.4367], ["Ga", 0.5, 0.8333, 0.4367], ["Ga", 0.5, 0.3333, 0.4367], ["Ga", 0.6667, 0.6667, 0.4367], ["Ga", 0.8333, 1.0, 0.4367], ["Ga", 0.6667, 0.1667, 0.4367], ["Ga", 0.8333, 0.5, 0.4367], ["Ga", 0.0, 0.8333, 0.4367], ["Ga", 1.0, 0.3333, 0.4367], ["N", 0.0, 0.5, 0.4229], ["N", 0.1667, 0.8333, 0.4229], ["N", 0.0, 0.0, 0.4229], ["N", 0.1667, 0.3333, 0.4229], ["N", 0.3333, 0.6667, 0.4229], ["N", 0.3333, 0.1667, 0.4229], ["N", 0.5, 0.5, 0.4229], ["N", 0.6667, 0.8333, 0.4229], ["N", 0.5, 0.0, 0.4229], ["N", 0.6667, 0.3333, 0.4229], ["N", 0.8333, 0.6667, 0.4229], ["N", 0.8333, 0.1667, 0.4229], ["Ga", 0.0, 0.5, 0.3808], ["Ga", 0.1667, 0.8333, 0.3808], ["Ga", 0.0, 0.0, 0.3808], ["Ga", 0.1667, 0.3333, 0.3808], ["Ga", 0.3333, 0.6667, 0.3808], ["Ga", 0.3333, 0.1667, 0.3808], ["Ga", 0.5, 0.5, 0.3808], ["Ga", 0.6667, 0.8333, 0.3808], ["Ga", 0.5, 0.0, 0.3808], ["Ga", 0.6667, 0.3333, 0.3808], ["Ga", 0.8333, 0.6667, 0.3808], ["Ga", 0.8333, 0.1667, 0.3808], ["N", 0.1667, 0.6667, 0.367], ["N", 0.3333, 1.0, 0.367], ["N", 0.1667, 0.1667, 0.367], ["N", 0.3333, 0.5, 0.367], ["N", 0.5, 0.8333, 0.367], ["N", 0.5, 0.3333, 0.367], ["N", 0.6667, 0.6667, 0.367], ["N", 0.8333, 1.0, 0.367], ["N", 0.6667, 0.1667, 0.367], ["N", 0.8333, 0.5, 0.367], ["N", 0.0, 0.8333, 0.367], ["N", 1.0, 0.3333, 0.367], ["H", 0.3333, 1.0, 0.345], ["H", 0.1667, 0.1667, 0.345], ["H", 0.3333, 0.5, 0.345], ["H", 0.5, 0.8333, 0.345], ["H", 0.6667, 0.6667, 0.345], ["H", 0.6667, 0.1667, 0.345], ["H", 0.8333, 0.5, 0.345], ["H", 0.0, 0.8333, 0.345], ["H", 1.0, 0.3333, 0.345], ["Ga", 0.9993, 0.5012, 0.001], ["Ga", 0.1706, 0.8358, 0.0012], ["Ga", 0.0033, 0.9991, 0.9976], ["Ga", 0.1617, 0.3272, 0.0022], ["Ga", 0.328, 0.6633, 0.0025], ["Ga", 0.3232, 0.161, 0.0019], ["Ga", 0.4914, 0.4946, 0.0035], ["Ga", 0.6608, 0.8209, 0.9996], ["Ga", 0.4955, 0.003, 0.9979], ["Ga", 0.6677, 0.3317, 0.0007], ["Ga", 0.8301, 0.6616, 0.9998], ["Ga", 0.827, 0.1571, 0.9984], ["N", 0.1637, 0.6653, 0.0154], ["N", 0.3347, 0.9994, 0.0156], ["N", 0.1578, 0.1618, 0.0161], ["N", 0.3278, 0.4977, 0.0163], ["N", 0.4992, 0.834, 0.0115], ["N", 0.4974, 0.3286, 0.0133], ["N", 0.6643, 0.6606, 0.0146], ["N", 0.8284, 0.9912, 0.0128], ["N", 0.6648, 0.1631, 0.0132], ["N", 0.8317, 0.4985, 0.0145], ["N", 0.9979, 0.8295, 0.0123], ["N", 0.9918, 0.3287, 0.0126], ["Ga", 0.166, 0.6667, 0.0567], ["Ga", 0.3341, 0.9998, 0.0565], ["Ga", 0.1649, 0.1654, 0.0568], ["Ga", 0.3322, 0.4996, 0.0573], ["Ga", 0.5007, 0.8347, 0.0551], ["Ga", 0.4997, 0.332, 0.0559], ["Ga", 0.6673, 0.6668, 0.0564], ["Ga", 0.8334, 0.9991, 0.055], ["Ga", 0.6664, 0.1655, 0.0554], ["Ga", 0.8333, 0.5002, 0.0562], ["Ga", 0.9999, 0.8336, 0.0551], ["Ga", 0.9983, 0.3323, 0.0554], ["N", 0.0, 0.5, 0.0698], ["N", 0.1667, 0.8333, 0.0698], ["N", 0.0, 0.0, 0.0698], ["N", 0.1667, 0.3333, 0.0698], ["N", 0.3333, 0.6667, 0.0698], ["N", 0.3333, 0.1667, 0.0698], ["N", 0.5, 0.5, 0.0698], ["N", 0.6667, 0.8333, 0.0698], ["N", 0.5, 0.0, 0.0698], ["N", 0.6667, 0.3333, 0.0698], ["N", 0.8333, 0.6667, 0.0698], ["N", 0.8333, 0.1667, 0.0698], ["Ga", 0.0, 0.5, 0.1119], ["Ga", 0.1667, 0.8333, 0.1119], ["Ga", 0.0, 0.0, 0.1119], ["Ga", 0.1667, 0.3333, 0.1119], ["Ga", 0.3333, 0.6667, 0.1119], ["Ga", 0.3333, 0.1667, 0.1119], ["Ga", 0.5, 0.5, 0.1119], ["Ga", 0.6667, 0.8333, 0.1119], ["Ga", 0.5, 0.0, 0.1119], ["Ga", 0.6667, 0.3333, 0.1119], ["Ga", 0.8333, 0.6667, 0.1119], ["Ga", 0.8333, 0.1667, 0.1119], ["N", 0.1667, 0.6667, 0.1257], ["N", 0.3333, 1.0, 0.1257], ["N", 0.1667, 0.1667, 0.1257], ["N", 0.3333, 0.5, 0.1257], ["N", 0.5, 0.8333, 0.1257], ["N", 0.5, 0.3333, 0.1257], ["N", 0.6667, 0.6667, 0.1257], ["N", 0.8333, 1.0, 0.1257], ["N", 0.6667, 0.1667, 0.1257], ["N", 0.8333, 0.5, 0.1257], ["N", 0.0, 0.8333, 0.1257], ["N", 1.0, 0.3333, 0.1257], ["Ga", 0.1667, 0.6667, 0.1679], ["Ga", 0.3333, 1.0, 0.1679], ["Ga", 0.1667, 0.1667, 0.1679], ["Ga", 0.3333, 0.5, 0.1679], ["Ga", 0.5, 0.8333, 0.1679], ["Ga", 0.5, 0.3333, 0.1679], ["Ga", 0.6667, 0.6667, 0.1679], ["Ga", 0.8333, 1.0, 0.1679], ["Ga", 0.6667, 0.1667, 0.1679], ["Ga", 0.8333, 0.5, 0.1679], ["Ga", 0.0, 0.8333, 0.1679], ["Ga", 1.0, 0.3333, 0.1679], ["N", 0.0, 0.5, 0.1817], ["N", 0.1667, 0.8333, 0.1817], ["N", 0.0, 0.0, 0.1817], ["N", 0.1667, 0.3333, 0.1817], ["N", 0.3333, 0.6667, 0.1817], ["N", 0.3333, 0.1667, 0.1817], ["N", 0.5, 0.5, 0.1817], ["N", 0.6667, 0.8333, 0.1817], ["N", 0.5, 0.0, 0.1817], ["N", 0.6667, 0.3333, 0.1817], ["N", 0.8333, 0.6667, 0.1817], ["N", 0.8333, 0.1667, 0.1817], ["Ga", 0.0, 0.5, 0.2239], ["Ga", 0.1667, 0.8333, 0.2239], ["Ga", 0.0, 0.0, 0.2239], ["Ga", 0.1667, 0.3333, 0.2239], ["Ga", 0.3333, 0.6667, 0.2239], ["Ga", 0.3333, 0.1667, 0.2239], ["Ga", 0.5, 0.5, 0.2239], ["Ga", 0.6667, 0.8333, 0.2239], ["Ga", 0.5, 0.0, 0.2239], ["Ga", 0.6667, 0.3333, 0.2239], ["Ga", 0.8333, 0.6667, 0.2239], ["Ga", 0.8333, 0.1667, 0.2239], ["N", 0.1667, 0.6667, 0.2377], ["N", 0.3333, 1.0, 0.2377], ["N", 0.1667, 0.1667, 0.2377], ["N", 0.3333, 0.5, 0.2377], ["N", 0.5, 0.8333, 0.2377], ["N", 0.5, 0.3333, 0.2377], ["N", 0.6667, 0.6667, 0.2377], ["N", 0.8333, 1.0, 0.2377], ["N", 0.6667, 0.1667, 0.2377], ["N", 0.8333, 0.5, 0.2377], ["N", 0.0, 0.8333, 0.2377], ["N", 1.0, 0.3333, 0.2377], ["H", 0.3333, 1.0, 0.2596], ["H", 0.1667, 0.1667, 0.2596], ["H", 0.3333, 0.5, 0.2596], ["H", 0.5, 0.8333, 0.2596], ["H", 0.6667, 0.6667, 0.2596], ["H", 0.6667, 0.1667, 0.2596], ["H", 0.8333, 0.5, 0.2596], ["H", 0.0, 0.8333, 0.2596], ["H", 1.0, 0.3333, 0.2596], ["La", 0.3285, 0.824, 0.841], ["La", 0.048, 0.809, 0.8826], ["O", 0.5605, 0.7129, 0.752], ["O", 0.5958, 0.2465, 0.6883], ["Al", 0.8529, 0.9589, 0.8784], ["Al", 0.8589, 0.7932, 0.8017], ["O", 0.968, 0.9108, 0.7759], ["O", 0.4778, 0.6355, 0.6968], ["O", 0.7116, 0.2123, 0.9123], ["O", 0.1616, 0.2892, 0.6448], ["O", 0.4482, 0.2111, 0.9265], ["Al", 0.6512, 0.8887, 0.8307], ["O", 0.6169, 0.4698, 0.7289], ["Al", 0.4636, 0.7684, 0.7723], ["Al", 0.4194, 0.5812, 0.8255], ["O", 0.053, 0.6639, 0.7413], ["O", 0.54, 0.0595, 0.6435], ["O", 0.1989, 0.9728, 0.915], ["La", 0.9391, 0.565, 0.8187], ["O", 0.7143, 0.7763, 0.8203], ["Al", 0.9174, 0.33, 0.7513], ["O", 0.1975, 0.2641, 0.7605], ["O", 0.0086, 0.5342, 0.643], ["O", 0.2164, 0.8378, 0.9631], ["O", 0.8067, 0.6288, 0.7858], ["Al", 0.1748, 0.679, 0.6543], ["O", 0.9687, 0.9857, 0.9588], ["Al", 0.1761, 0.6785, 0.9468], ["Al", 0.2473, 0.2904, 0.7968], ["Al", 0.4769, 0.3267, 0.897], ["Al", 0.3095, 0.0136, 0.9442], ["O", 0.1684, 0.6732, 0.6906], ["O", 0.7622, 0.2939, 0.7334], ["O", 0.3023, 0.4851, 0.9136], ["O", 0.7044, 0.3989, 0.6411], ["O", 0.7982, 0.1054, 0.9593], ["O", 0.0053, 0.5468, 0.9614], ["Al", 0.9987, 0.1448, 0.6583], ["Al", 0.471, 0.6521, 0.6599], ["Al", 0.3126, 0.4903, 0.9499], ["O", 0.2487, 0.0187, 0.7396], ["O", 0.8086, 0.0223, 0.8492], ["O", 0.5413, 0.5652, 0.8484], ["Al", 0.1814, 0.1286, 0.8551], ["La", 0.2154, 0.9799, 0.7903], ["Al", 0.7699, 0.4006, 0.8773], ["O", 0.7604, 0.5227, 0.8523], ["O", 0.696, 0.2469, 0.7973], ["O", 0.4764, 0.5173, 0.9644], ["O", 0.0355, 0.04, 0.8799], ["La", 0.9946, 0.0743, 0.7381], ["O", 0.1728, 0.7387, 0.7966], ["O", 0.5651, 0.9125, 0.7063], ["O", 0.6857, 0.0022, 0.8021], ["La", 0.3359, 0.8633, 0.7218], ["La", 0.5496, 0.2898, 0.8249], ["O", 0.3222, 0.6649, 0.6434], ["O", 0.2084, 0.9882, 0.846], ["Al", 0.6084, 0.7854, 0.7167], ["O", 0.7884, 0.6141, 0.9597], ["O", 0.2949, 0.6318, 0.9631], ["O", 0.3003, 0.6534, 0.7549], ["O", 0.5759, 0.5056, 0.913], ["La", 0.8917, 0.2039, 0.8161], ["La", 0.1053, 0.4813, 0.8839], ["O", 0.0065, 0.2718, 0.9124], ["Al", 0.4685, 0.1413, 0.6636], ["La", 0.493, 0.6624, 0.8886], ["Al", 0.6849, 0.3715, 0.7143], ["Al", 0.5811, 0.0656, 0.7897], ["O", 0.2541, 0.1042, 0.9666], ["O", 0.8786, 0.6962, 0.6465], ["O", 0.3627, 0.4702, 0.7963], ["O", 0.284, 0.2435, 0.6955], ["O", 0.8652, 0.5053, 0.9074], ["O", 0.5857, 0.2951, 0.8751], ["Al", 0.1373, 0.6162, 0.7684], ["La", 0.8327, 0.6857, 0.7384], ["O", 0.7863, 0.8442, 0.7176], ["La", 0.7258, 0.1182, 0.6873], ["O", 0.928, 0.7723, 0.8343], ["O", 0.0074, 0.9985, 0.642], ["O", 0.8591, 0.5158, 0.6955], ["O", 0.8967, 0.1737, 0.7643], ["Al", 0.3208, 0.3134, 0.6607], ["O", 0.3705, 0.2014, 0.6428], ["O", 0.1859, 0.3328, 0.9639], ["O", 0.3442, 0.0162, 0.6859], ["O", 0.7744, 0.7744, 0.881], ["O", 0.7057, 0.3411, 0.9611], ["O", 0.4838, 0.0442, 0.9588], ["O", 0.4449, 0.0357, 0.8137], ["O", 0.4433, 0.484, 0.646], ["Al", 0.5922, 0.1986, 0.9377], ["O", 0.3529, 0.2162, 0.8003], ["O", 0.0054, 0.4493, 0.7813], ["O", 0.1312, 0.2089, 0.8265], ["O", 0.539, 0.8514, 0.8611], ["O", 0.1844, 0.6864, 0.9106], ["O", 0.1571, 0.8259, 0.6426], ["Al", 0.8424, 0.4973, 0.9439], ["O", 0.8618, 0.159, 0.6423], ["Al", 0.6346, 0.6028, 0.9449], ["Al", 0.0257, 0.8631, 0.6592], ["Al", 0.835, 0.1698, 0.9208], ["La", 0.1572, 0.1713, 0.9235], ["O", 0.1, 0.6663, 0.8558], ["Al", 0.0289, 0.5541, 0.7114], ["La", 0.3891, 0.4652, 0.7397], ["O", 0.306, 0.5778, 0.8531], ["O", 0.4799, 0.9343, 0.7637], ["O", 0.0414, 0.4158, 0.724], ["O", 0.881, 0.3638, 0.855], ["O", 0.6716, 0.784, 0.9574], ["O", 0.9454, 0.1359, 0.6931], ["Al", 0.2378, 0.0656, 0.7041], ["Al", 0.8511, 0.5273, 0.6574], ["O", 0.6177, 0.7871, 0.644], ["Al", 0.7352, 0.6693, 0.8488], ["Al", 0.8065, 0.9524, 0.9475], ["O", 0.312, 0.2566, 0.8792], ["O", 0.0681, 0.9306, 0.6936], ["O", 0.4657, 0.7473, 0.8097], ["O", 0.7976, 0.9949, 0.9118]]}, "definitions": "The barrier for holes is the channel's valence edge less the insulator's, and that for electrons is the insulator's conduction edge less the channel's. By our own rule, the glass's valence edge passes over one filled level for every 20 anions, which in oxides usually puts it 0.2 to 0.7 eV under the highest, and with nitrogen can put it further. Its conduction edge passes over up to as many empty levels that are spread over fewer than ten atoms.", "run_times": ["r²SCAN and HSE06 on the channel's crystal (4 atoms): 11 s on 16 vCPUs (Intel Xeon).", "melt, quench and vibrations of the glass with PET-MAD, 6 runs (110 atoms): 1,191 to 2,491 s each on 4 vCPUs (AMD EPYC, Intel Xeon).", "r²SCAN relaxation of the glass in the DFT code, 6 runs (110 atoms): 117 to 290 s each on 16 vCPUs (AMD EPYC).", "levels of the glass in the DFT code, once with HSE06 and twice with dielectric-dependent PBE0, 6 runs (110 atoms): 220 to 383 s each on 16 vCPUs (AMD EPYC, Intel Xeon).", "melt and quench of the insulator on the channel with PET-MAD, 10 runs (292 atoms): 901 to 1,461 s each on 16 vCPUs (AMD EPYC, Intel Xeon).", "r²SCAN relaxation of the stack in the DFT code, 10 runs (382 atoms): 425 to 1,135 s each on 16 vCPUs (AMD EPYC, Intel Xeon)."]}